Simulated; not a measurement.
{"formula": "FrBi4F13", "space_group": "I-4", "property": "refractive index and optical absorption", "method": {"name": "r²SCAN by independent particles, moved to HSE06's gap, without excitons, local fields, phonons or spin–orbit coupling", "program": "dft", "known_error": "In our tests on 54 crystals with direct gaps over 1.2 eV, it missed the refractive index measured below the gap by 3% on average, while Abbe numbers were about a quarter too high, and absorption near the edge was often only half the measured."}, "notes": ["If p, d or f levels of Bi form a band edge, spin–orbit coupling mixes them, which can brighten a weak or forbidden transition, though not one that parity forbids.", "The onsets share the error of HSE06's gap. In our tests on 56 compounds of Tl, Pb or Bi, HSE06 without spin–orbit coupling missed the measured gap by 0.5 eV on average, and was usually too wide.", "Coordinates of k are in the reciprocal axes of the conventional cell.", "The remaining notes are on the crystal's structure and ground state.", "Nearly all the compounds of Fr from which the hull is built are copies of like elements' compounds, so a missing competing phase is likelier than usual.", "Without spin–orbit coupling, the gap in r²SCAN of a compound of Pb, Bi or Po can be far wider than the real one, as it is in PbTe and Bi₂Te₃.", "With spin–orbit coupling a gap in r²SCAN is usually too narrow, so it needn't be nearer the real one than the gap without."], "caution": "Some of these results are doubtful; see the notes after them.", "values": {"refractive_index_at_long_wavelengths": 1.73, "electronic_permittivity": 3.01, "refractive_index_at_589_nm": 1.76, "refractive_index_at_589_nm_by_polarisation": {"across c": 1.76, "along c": 1.75}, "birefringence_at_long_wavelengths": 0.007, "birefringence_at_589_nm": 0.006, "abbe_number": 46, "onset_of_direct_absorption_at_1_per_μm_eV": 6.69, "onset_above_band_gap_eV": 0.28, "onset_of_direct_absorption_at_10_per_μm_eV": 6.94, "direct_absorption_at_589_nm_per_μm": 0, "efficiency_of_an_ideal_solar_cell_0.5_μm_thick_by_direct_absorption_percent": 0.0}, "structure": {"cell": {"a": 9.354, "c": 6.636}, "sites": [["Fr", "2a", 0, 0, 0], ["Bi", "8g", 0.0393, 0.3062, 0.4996], ["F", "2c", 0, 0.5, 0.25], ["F", "8g", 0.0575, 0.3604, 0.893], ["F", "8g", 0.0961, 0.8527, 0.6409], ["F", "8g", 0.1171, 0.749, 0.276]], "relaxed_in": "r²SCAN", "starting_structure": "a guess, made by putting other elements into another crystal's structure, with its cell estimated from like compounds, by learned potentials and a fit to DFT's volumes"}, "ground_state": {"method": "r²SCAN", "program": "dft", "energy_above_hull_meV_per_atom": 15, "magnetic_order": "none"}, "notes_on_the_results": {"notes": ["Every transition is moved up by 0.92 eV, which makes the least direct gap 6.65 eV, as in HSE06. The band gap in HSE06 is 6.41 eV, and without phonons nothing is absorbed between the two.", "The transition across r²SCAN's least direct gap, at a point near k = (0, 0, 0.53), is weak: its Kane energy 2|p|²/m is 0.05 eV, as a mean over polarisations (0.00 across c and 0.15 along c). The first transition at that point whose mean Kane energy is 1 eV or more lies 0.70 eV higher.", "The polarisations' onsets lie close together: their spread, from where one reaches 1 per μm to where all do, is 0.07 eV.", "Up to 14 eV, the mean ε₂, smoothed by 0.1 eV, has peaks of 4.5 at 7.7 eV and 5.7 at 8.4 eV.", "Spin–orbit coupling, which is left out, narrows the least direct gap by 0.78 eV, and may move the onsets by as much."]}, "run_times": {"this_property": ["HSE06 single point with band energies (18 atoms, 3×3×3 k-mesh, bands at 6 k-points): 26 s on 32 vCPUs (Intel Xeon).", "r²SCAN single point with independent-particle optics, 2 runs (18 atoms, 81 k-points): 70 s (1 k-point for the optics, 41 empty bands) and 16 min (64 empty bands, k·p interpolation between the k-points) on 4 vCPUs (Intel Xeon).", "Together these used 82 vCPU-minutes."]}}